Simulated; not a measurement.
{"formula": "LaBePuN3", "space_group": "P-1", "property": "Bader charges", "method": {"name": "r²SCAN, with Bader's analysis of the density", "program": "our DFT code", "known_error": "In our tests on over 100 crystals, our DFT code's and VASP's mean charges of an element differed by 0.01 e in the median, and by about 0.3 e at most, in perchlorates, where our DFT code's match a calculation with all the electrons."}, "notes": ["Sites are numbered by element in the order of the structure's list, and are given only where an element's atoms differ by 0.05 e or more.", "A Bader charge is not an oxidation state: in a salt it's usually smaller, and in an alloy it also counts how the atoms share the space.", "Our own script averages the atoms' charges, and gives any maximum of the density on a bond between two like atoms of a non-metal or metalloid to those atoms.", "The values leave out spin–orbit coupling.", "The remaining notes are on the crystal's structure and ground state.", "A partly filled 5f shell has several states in r²SCAN, and a calculation can end in one that is up to 0.1 eV per atom above the lowest, with another gap and another ranking of the magnetic orders. An order of the 5f electrons can distort a crystal far more here than it really does: in our tests it strained a cubic one by 3.5%.", "r²SCAN puts the filled 5f levels of plutonium too high and the empty ones too low, so the real gap may be much wider than r²SCAN's.", "The ground state's two gaps alone don't show whether spin–orbit coupling has inverted the bands.", "With spin–orbit coupling a gap in r²SCAN is usually too narrow, unless the bands are inverted, so it needn't be nearer the real one than the gap without.", "r²SCAN can choose the wrong magnetic order, or give one to a crystal that really has none."], "caution": "The crystal's structure or ground state is in some doubt; see the notes after the results.", "values": {"mean_charges_e": {"La": 1.91, "Be": 1.68, "Pu": 2.03, "N": -1.87}, "charges_of_unlike_sites_e": {"N1": -1.61, "N2": -1.9, "N3": -1.9, "N4": -1.62, "N5": -2.11, "N6": -2.12}, "mean_basin_volumes_Å3": {"La": 19.8, "Be": 1.6, "Pu": 17.5, "N": 16.2}}, "structure": {"cell": {"a": 6.942, "b": 6.985, "c": 7.391, "alpha": 88.45, "beta": 77.57, "gamma": 87.32}, "sites": [["La", "2i", 0.2243, 0.349, 0.3146], ["La", "2i", 0.2262, 0.8474, 0.3141], ["Be", "2i", 0.3886, 0.0923, 0.5618], ["Be", "2i", 0.3891, 0.5908, 0.5624], ["Pu", "2i", 0.181, 0.3739, 0.8407], ["Pu", "2i", 0.1814, 0.8741, 0.8398], ["N", "2i", 0.149, 0.1147, 0.0708], ["N", "2i", 0.1496, 0.134, 0.6274], ["N", "2i", 0.15, 0.6297, 0.6272], ["N", "2i", 0.1507, 0.6153, 0.0684], ["N", "2i", 0.4981, 0.9063, 0.661], ["N", "2i", 0.4985, 0.5931, 0.3389]], "relaxed_in": "r²SCAN", "starting_structure": "a calculated one from the Alexandria database"}, "ground_state": {"method": "r²SCAN", "program": "our DFT code", "energy_above_hull_meV_per_atom": 20, "magnetic_order": "ferromagnetic"}, "notes_on_the_results": {"notes": ["The remaining notes are on the crystal's structure and ground state.", "The crystal's relaxation began in space group P2_1/m with 12 atoms in the primitive cell, and didn't keep that symmetry.", "The ground state's moments on plutonium are the spins alone, without the orbital moments that spin–orbit coupling brings. The real moments on plutonium, and their order, may be quite different, or they may vanish."]}, "run_times": {"this_property": ["Our DFT code, r²SCAN single point with Bader charges (48 atoms, 144 k-points, spin-polarised): 33 min on 16 vCPUs (Intel Xeon)."]}}